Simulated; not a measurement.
{"material": "amorphous SiO₂/largely crystalline HfO₂ with an oxide layer of 75% Po and 25% Dy", "family": "dipole layers between amorphous silica and largely crystalline hafnia", "design": {"dopant": "Dy", "codopant": "Po", "share": 75}, "added_cations_1e14_per_cm2": {"Dy": 1.81, "Po": 5.44}, "method": "Learned potentials made this structure. NEP89 quenched the two films, and PET-MAD relaxed them, and then, with every mass set to 25 u, melted the middle of the stack at 5000 K, held it at 3200 K for 4.5 ps, cooled it to 1400 K in 9 ps and then to 100 K, and relaxed it. r²SCAN in our DFT code at 500 eV (PAW, Γ point, dipole correction) then relaxed it for up to 12 steps, towards 0.12 eV/Å. Atoms tagged 0 stayed where the potentials put them, and those tagged 2 moved as one body. The undoped stacks' and crystalline oxides' values were calculated beforehand in our DFT code, with the same PAW files. A threshold shift is the vacuum step of a blank, which is the same stack with a layer of HfO₂, less this stack's. The learned potential is poor for open 4f shells, so it melted Y in place of Dy, and only the DFT relaxation tells the two apart. There Dy is trivalent, with its 4f electrons held in the core, so their levels are left out of the gap.", "check_against_measurements": "This method missed its check: for six elements, differences between mean shifts were 0.32 V off, where 0.25 was allowed and predicting no change gives 0.44. That supports a large change's direction, and not its size. The other quantities are unchecked. Measured with Dy alone, in other stacks: about −0.25 V from a 1 nm cap, of which an unknown share reached the interface (Van Elshocht et al., Journal of Vacuum Science and Technology B 27, 209, 2009). No measured shift was compared for Po.", "limits": "There is no silicon channel, gate metal or fixed charge, and the layer was put at the interface by hand. The potentials have no explicit long-range electrostatics. PET-MAD's energies favour large dipoles more than r²SCAN's do, so it probably exaggerates differences between layers. The slab's free faces can set its gap. The melt's height is fixed by an assumed volume for each oxide, which the added thickness mostly repeats.", "note": "This is one small glass. Its step scatters from glass to glass by 0.6 to 1.2 V, depending on the layer, so only the mean of many is a prediction. A state's shares are as our DFT code divides it among the atoms, and another division would give other shares.", "caution": "Some of these results are doubtful; see the notes after them.", "zero_of_the_shifts": "The blank only adds HfO₂ to HfO₂, which should shift nothing, yet its vacuum step lies 0.26 ± 0.05 V from that of the stack with no layer, for an unknown cause. So the zero of these shifts is unsure by about that much, and those from the blank were mostly more negative than the measured ones.", "threshold_shift_of_all_cells_V": {"mean": -0.756, "standard_error": 0.068, "cells": 127, "mean_from_the_stack_with_no_layer": -0.495}, "r2SCAN": {"vacuum_step_hafnia_less_silica_eV": -0.633, "slab_gap_eV": 3.099, "highest_filled_state_shares": {"O": 0.95, "Si": 0.0, "Hf": 0.05, "Po": 0.0, "Dy": 0.0}, "lowest_empty_state_shares": {"O": 0.49, "Si": 0.03, "Hf": 0.02, "Po": 0.45, "Dy": 0.0}, "threshold_shift_V": -0.657, "largest_force_left_eV_per_angstrom": 0.051, "dopants": {"Dy": {"effective_coordination_number": 6.21, "oxygen_bond_angstrom": 2.321, "share_of_its_oxygens_on_Si": 0.08, "share_of_its_oxygens_on_Hf": 0.75}, "Po": {"effective_coordination_number": 3.87, "oxygen_bond_angstrom": 2.092, "share_of_its_oxygens_on_Si": 0.5, "share_of_its_oxygens_on_Hf": 0.45}}, "Si_O_Si_bridges": 42, "oxygens_on_one_Si": 12, "O_O_bonds": 0}, "structure_from_the_learned_potentials": {"cell_angstrom": [10.5, 10.5, 30.0], "elements": "O Si O Si O O O Si Si Si Si O O O O O O O Si O O O O O O O O Si Si O O O Si Si Si Si O O O O O Si O Si Si O O Si O O O Si Si Si O O Si O O O O O O O O O O Si Si O O Si O O O Hf Hf O O O O Hf Hf O O Hf O O O Hf Hf O Hf O O O O O O Hf Hf Hf O Hf Hf O O O O O O O O O Hf Hf Hf O O O O Hf Hf O O O Hf O O Hf O Hf Hf O Hf O O O O Hf O O O O O Po O O O O O O O Po O Dy O Po Po Po Po O O O Dy O O", "tags": "00011100100010000111001100100010110000110000111000011111110011111011111012211122112222122111112111222211121111111112222122222211112121212212222211111111111111111111111", "positions_angstrom": [[5.39, 8.342, 6.083], [2.246, 3.444, 6.167], [2.34, 6.485, 8.151], [2.638, 9.959, 12.661], [9.023, 5.379, 10.799], [8.096, 6.004, 13.34], [1.194, 2.421, 5.449], [0.856, 8.887, 6.665], [7.847, 4.422, 10.32], [4.861, 2.137, 6.781], [2.404, 6.354, 6.522], [0.125, 1.775, 7.774], [9.619, 9.338, 10.702], [1.341, 10.381, 6.228], [5.27, 7.155, 8.398], [6.27, 3.005, 6.793], [5.158, 4.375, 8.642], [3.551, 3.223, 10.541], [2.6, 2.05, 11.17], [5.544, 6.616, 13.07], [3.773, 2.955, 5.874], [7.704, 4.504, 8.677], [9.414, 10.452, 13.166], [3.002, 5.35, 13.213], [3.962, 6.274, 6.153], [1.108, 8.76, 8.263], [2.478, 7.97, 10.37], [6.443, 4.4, 7.646], [5.823, 9.786, 6.697], [7.312, 9.922, 6.108], [7.544, 0.342, 10.652], [1.628, 7.661, 5.927], [6.656, 5.498, 12.796], [6.738, 2.711, 14.262], [0.986, 2.712, 8.754], [5.941, 8.342, 9.254], [6.418, 5.698, 6.654], [5.719, 9.681, 8.325], [3.235, 0.643, 11.68], [5.593, 5.596, 16.182], [4.353, 1.982, 8.332], [0.433, 1.247, 6.271], [5.031, 0.62, 6.223], [8.786, 10.09, 6.66], [10.114, 9.326, 12.249], [5.256, 8.369, 10.704], [5.948, 2.379, 18.707], [1.553, 7.498, 9.164], [9.752, 8.802, 6.397], [9.444, 0.815, 5.809], [1.853, 4.984, 5.832], [1.763, 4.37, 12.897], [0.044, 5.216, 10.357], [8.736, 7.325, 13.994], [1.179, 9.606, 12.129], [2.059, 2.775, 12.524], [7.146, 1.791, 11.228], [5.882, 2.329, 10.383], [0.121, 3.906, 9.402], [8.699, 10.322, 8.276], [7.541, 8.352, 9.522], [6.602, 5.023, 11.219], [3.233, 1.621, 19.35], [0.303, 6.623, 9.647], [1.52, 1.8, 9.993], [2.088, 3.343, 7.766], [0.981, 5.014, 11.642], [8.373, 9.74, 9.763], [4.748, 3.025, 9.488], [8.245, 2.929, 10.857], [9.884, 7.874, 12.988], [5.295, 6.881, 6.797], [6.346, 4.182, 13.708], [7.726, 0.591, 24.547], [7.398, 9.341, 22.733], [10.412, 5.866, 20.272], [9.418, 2.839, 16.852], [6.316, 5.815, 18.931], [10.167, 0.596, 24.496], [4.869, 9.348, 22.537], [6.185, 7.512, 20.889], [9.283, 8.187, 17.458], [1.036, 4.091, 23.022], [2.475, 4.09, 24.549], [4.916, 7.596, 24.495], [8.872, 5.841, 24.122], [0.837, 3.938, 20.815], [7.726, 4.091, 24.551], [2.149, 2.341, 22.734], [9.944, 2.397, 20.342], [1.661, 0.382, 18.8], [7.965, 9.133, 19.333], [7.235, 0.601, 19.376], [8.884, 9.916, 16.363], [2.476, 0.59, 24.548], [8.174, 4.312, 17.167], [8.77, 0.698, 20.738], [0.789, 0.533, 20.72], [7.398, 2.343, 22.735], [3.62, 5.841, 24.123], [3.621, 9.34, 24.122], [6.286, 4.093, 23.023], [10.418, 9.648, 18.571], [5.036, 5.743, 20.504], [9.77, 9.384, 20.446], [2.148, 9.341, 22.734], [5.696, 10.086, 18.516], [7.114, 7.824, 17.142], [3.581, 3.196, 16.961], [8.931, 4.21, 20.062], [2.534, 0.684, 16.848], [3.755, 4.198, 20.085], [0.393, 4.332, 16.919], [6.185, 3.973, 20.883], [7.296, 4.096, 18.872], [1.035, 0.591, 23.023], [8.872, 2.342, 24.124], [10.167, 4.097, 24.492], [10.121, 2.348, 22.538], [0.455, 7.707, 20.941], [7.727, 7.591, 24.548], [1.036, 7.592, 23.02], [8.871, 9.341, 24.123], [2.476, 7.59, 24.546], [10.12, 9.35, 22.536], [10.12, 5.85, 22.537], [5.989, 8.086, 18.912], [9.301, 6.865, 18.968], [2.54, 9.192, 18.871], [2.628, 7.407, 18.132], [2.148, 5.84, 22.734], [4.736, 2.417, 20.423], [6.286, 7.591, 23.022], [4.456, 8.024, 17.269], [6.285, 0.591, 23.022], [9.254, 7.068, 15.518], [7.399, 5.84, 22.736], [10.167, 7.596, 24.493], [8.491, 2.067, 18.55], [3.621, 2.34, 24.124], [4.871, 2.347, 22.54], [4.916, 4.095, 24.495], [4.917, 0.593, 24.494], [4.87, 5.85, 22.538], [7.55, 8.451, 14.138], [1.94, 1.736, 15.167], [8.087, 2.485, 15.157], [0.958, 4.096, 14.282], [6.864, 1.789, 12.858], [2.755, 5.783, 16.52], [5.84, 10.024, 15.669], [4.065, 7.123, 19.514], [2.482, 0.008, 14.188], [0.803, 5.9, 15.657], [3.57, 8.625, 12.846], [4.765, 1.07, 17.086], [0.777, 7.553, 17.054], [5.679, 7.901, 15.642], [4.204, 4.461, 15.426], [3.944, 7.042, 11.604], [7.935, 10.458, 14.703], [0.514, 2.264, 18.564], [1.565, 5.917, 19.12], [5.461, 2.356, 15.219], [2.146, 3.839, 18.639], [0.064, 1.532, 15.69], [6.046, 0.865, 20.912]]}, "structure_after_r2SCAN": {"cell_angstrom": [10.5, 10.5, 30.0], "elements": "O Si O Si O O O Si Si Si Si O O O O O O O Si O O O O O O O O Si Si O O O Si Si Si Si O O O O O Si O Si Si O O Si O O O Si Si Si O O Si O O O O O O O O O O Si Si O O Si O O O Hf Hf O O O O Hf Hf O O Hf O O O Hf Hf O Hf O O O O O O Hf Hf Hf O Hf Hf O O O O O O O O O Hf Hf Hf O O O O Hf Hf O O O Hf O O Hf O Hf Hf O Hf O O O O Hf O O O O O Po O O O O O O O Po O Dy O Po Po Po Po O O O Dy O O", "tags": "00011100100010000111001100100010110000110000111000011111110011111011111012211122112222122111112111222211121111111112222122222211112121212212222211111111111111111111111", "positions_angstrom": [[5.39, 8.342, 6.083], [2.246, 3.444, 6.167], [2.34, 6.485, 8.151], [2.65, 10.022, 12.645], [9.036, 5.375, 10.793], [8.118, 6.07, 13.235], [1.194, 2.421, 5.449], [0.856, 8.887, 6.665], [7.853, 4.43, 10.311], [4.861, 2.137, 6.781], [2.404, 6.354, 6.522], [0.125, 1.775, 7.774], [9.646, 9.338, 10.65], [1.341, 10.381, 6.228], [5.27, 7.155, 8.398], [6.27, 3.005, 6.793], [5.158, 4.375, 8.642], [3.573, 3.259, 10.536], [2.61, 2.099, 11.161], [5.55, 6.654, 13.022], [3.773, 2.955, 5.874], [7.704, 4.504, 8.677], [9.493, 10.535, 13.071], [3.01, 5.43, 13.119], [3.962, 6.274, 6.153], [1.108, 8.76, 8.263], [2.448, 7.927, 10.389], [6.443, 4.4, 7.646], [5.823, 9.786, 6.697], [7.312, 9.922, 6.108], [7.55, 0.334, 10.651], [1.628, 7.661, 5.927], [6.673, 5.553, 12.741], [6.628, 2.751, 14.185], [0.986, 2.712, 8.754], [5.941, 8.342, 9.254], [6.418, 5.698, 6.654], [5.719, 9.681, 8.325], [3.273, 0.715, 11.688], [5.533, 5.792, 16.038], [4.353, 1.982, 8.332], [0.433, 1.247, 6.271], [5.031, 0.62, 6.223], [8.786, 10.09, 6.66], [10.166, 9.38, 12.187], [5.246, 8.409, 10.691], [5.881, 2.542, 18.49], [1.553, 7.498, 9.164], [9.752, 8.802, 6.397], [9.444, 0.815, 5.809], [1.853, 4.984, 5.832], [1.749, 4.476, 12.804], [0.038, 5.255, 10.288], [8.707, 7.42, 13.883], [1.235, 9.631, 12.033], [2.033, 2.867, 12.473], [7.137, 1.792, 11.189], [5.896, 2.324, 10.327], [0.121, 3.906, 9.402], [8.699, 10.322, 8.276], [7.54, 8.345, 9.521], [6.601, 5.066, 11.168], [3.173, 1.797, 19.178], [0.246, 6.648, 9.543], [1.542, 1.811, 9.986], [2.088, 3.343, 7.766], [1.061, 5.138, 11.512], [8.376, 9.733, 9.752], [4.75, 3.03, 9.472], [8.238, 2.939, 10.862], [9.932, 7.934, 12.943], [5.295, 6.881, 6.797], [6.376, 4.243, 13.643], [7.654, 0.782, 24.342], [7.326, 9.532, 22.528], [10.347, 6.046, 20.067], [9.401, 2.956, 16.731], [6.279, 5.991, 18.718], [10.095, 0.786, 24.291], [4.797, 9.538, 22.332], [6.127, 7.69, 20.677], [9.234, 8.357, 17.296], [0.963, 4.282, 22.817], [2.403, 4.28, 24.343], [4.844, 7.786, 24.29], [8.8, 6.032, 23.917], [0.772, 4.112, 20.59], [7.654, 4.282, 24.346], [2.076, 2.532, 22.529], [9.863, 2.573, 20.17], [1.604, 0.542, 18.665], [7.916, 9.292, 19.151], [7.172, 0.768, 19.194], [8.856, 10.087, 16.212], [2.404, 0.781, 24.343], [8.118, 4.404, 16.927], [8.689, 0.881, 20.563], [0.713, 0.727, 20.545], [7.326, 2.533, 22.53], [3.548, 6.031, 23.918], [3.549, 9.53, 23.917], [6.213, 4.283, 22.818], [10.371, 9.817, 18.407], [4.997, 5.912, 20.306], [9.697, 9.578, 20.28], [2.076, 9.532, 22.529], [5.639, 10.252, 18.328], [7.057, 8.016, 16.953], [3.471, 3.38, 16.813], [8.868, 4.38, 19.849], [2.458, 0.817, 16.716], [3.7, 4.379, 19.916], [0.352, 4.494, 16.778], [6.141, 4.149, 20.657], [7.235, 4.271, 18.655], [0.963, 0.782, 22.818], [8.8, 2.532, 23.919], [10.095, 4.287, 24.287], [10.049, 2.539, 22.333], [0.36, 7.889, 20.721], [7.654, 7.782, 24.342], [0.964, 7.782, 22.815], [8.799, 9.532, 23.918], [2.404, 7.78, 24.341], [10.048, 9.541, 22.331], [10.047, 6.04, 22.332], [5.935, 8.254, 18.729], [9.232, 6.974, 18.727], [2.494, 9.36, 18.767], [2.576, 7.615, 17.953], [2.076, 6.03, 22.528], [4.683, 2.601, 20.236], [6.213, 7.782, 22.817], [4.35, 8.291, 17.03], [6.213, 0.781, 22.816], [9.192, 7.162, 15.411], [7.326, 6.031, 22.531], [10.095, 7.787, 24.288], [8.429, 2.23, 18.391], [3.549, 2.531, 23.919], [4.798, 2.537, 22.334], [4.844, 4.286, 24.29], [4.845, 0.783, 24.289], [4.797, 6.04, 22.333], [7.537, 8.54, 13.957], [1.904, 1.85, 15.062], [7.953, 2.426, 15.084], [0.887, 4.287, 14.148], [6.769, 1.813, 12.795], [2.721, 6.011, 16.289], [5.826, 10.212, 15.472], [4.035, 7.259, 19.267], [2.416, 0.096, 14.141], [0.739, 6.059, 15.541], [3.581, 8.684, 12.851], [4.689, 1.224, 16.944], [0.733, 7.754, 16.862], [5.628, 8.106, 15.479], [4.141, 4.652, 15.321], [3.951, 7.109, 11.608], [7.937, 10.571, 14.543], [0.439, 2.412, 18.361], [1.502, 6.103, 18.909], [5.312, 2.45, 15.08], [2.073, 4.002, 18.523], [0.006, 1.719, 15.47], [5.975, 1.045, 20.705]]}, "notes_on_the_results": {"known_limit": "Where our DFT code holds a lanthanide's 4f shell in the core, it uses pslibrary's PAW files with an added f projector. That projector was set by agreement with VASP, so a repeat in VASP isn't wholly independent. "}, "run_times": ["melt and quench of 2 cells with the learned potential PET-MAD, 64 runs (167 atoms): 2,096 to 4,806 s each on 4 vCPUs (AMD EPYC, Intel Xeon).", "r²SCAN relaxation in our DFT code, 128 runs (167 atoms): 538 to 2,374 s each on 16 vCPUs (AMD EPYC, Intel Xeon).", "HSE06 single point in our DFT code, 4 runs (167 atoms): 766 to 1,958 s each on 16 vCPUs (AMD EPYC, Intel Xeon)."]}